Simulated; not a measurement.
{"formula": "Rb5Ce2F12", "space_group": "C2/m", "property": "orbital make-up of the electronic states", "method": {"name": "r²SCAN+U (U = 1 eV on Ce), with Löwdin's projections of the states", "program": "dft", "known_error": "We haven't tested it with a U on an f shell, and without a U another choice of orbitals often changes a share by 10 to 60% of itself, and typically moves a centre by 0.1 eV, or by 0.3 for an early metal's d and 0.7 for a metal's p."}, "notes": ["The DFT code projects the states on free atoms' orbitals, made orthogonal by Löwdin's method, and our own script averages over energy, so counts and shares are approximate.", "A shell's centre is the mean energy of the middle 80% of its filled states, over all its element's atoms, and its marks are the means around their 10% and 90% points. Its count includes its share of the bonds, so a formally empty shell has one too.", "What a shell has below the lowest energy that is counted, as in the 2s bands of N, O and F, is left out, so its count can be short.", "Energies are from the Fermi level, and states are counted down to −12 eV, or −17 for Rb 4p. A shell may have gaps between its marks, so its centre is a mean and needn't be a level. Weight in a distant band can pull a mark far out, and the centre too.", "The U lowers the filled states of the shell that it acts on and raises the empty ones, so these figures depend on its size.", "Densities of states are of both spins, and are converged to about 5%, except beside narrow peaks and in dips. Those at the Fermi level are averaged over about 0.1 eV, so beside a steep edge they take in its tail.", "The empty d shell of Rb isn't projected on, though those of Ca, Sr and Ba are. So the other atoms' figures take in part of that weight, and can read up to about a fifth higher than they would beside one of those three.", "Most metals' empty p shells aren't projected on, so their neighbours' counts and shares take in part of that weight.", "The d shell of Ce is wide enough to take in part of the neighbours' states, so its weight in the filled states and at the Fermi level can be too high.", "These states are calculated without spin–orbit coupling, which would split Ce 4f and Rb 4p.", "The remaining notes are on the crystal's structure and ground state.", "r²SCAN+U can choose the wrong magnetic order, or give one to a crystal that really has none."], "caution": "The crystal's structure or ground state is in some doubt; see the notes after the results.", "structure": {"cell": {"a": 13.808, "b": 8.233, "c": 6.838, "beta": 98.36}, "sites": [["Rb", "2a", 0, 0, 0], ["Rb", "4i", 0.2418, 0, 0.489], ["Rb", "4i", 0.3618, 0, 0.9848], ["Ce", "4h", 0, 0.2516, 0.5], ["F", "4i", 0.067, 0, 0.6432], ["F", "4i", 0.4694, 0, 0.67], ["F", "8j", 0.1023, 0.2052, 0.2739], ["F", "8j", 0.1418, 0.3001, 0.7011]], "relaxed_in": "r²SCAN+U (U = 1 eV on Ce)", "starting_structure": "a calculated one from the Alexandria database"}, "values": {"filled_shells": {"Rb 4p": {"electrons_per_atom": 6.0, "centre_eV": -10.44, "lower_mark_eV": -11.0, "upper_mark_eV": -10.1}, "Ce 5d": {"electrons_per_atom": 1.1, "centre_eV": -5.09, "lower_mark_eV": -5.9, "upper_mark_eV": -4.3}, "Ce 4f": {"electrons_per_atom": 0.9, "centre_eV": -1.68, "lower_mark_eV": -4.5, "upper_mark_eV": 0.0}, "F 2p": {"electrons_per_atom": 5.6, "centre_eV": -4.16, "lower_mark_eV": -5.2, "upper_mark_eV": -3.5}}, "states_at_the_fermi_level_per_eV_per_atom": 0.57, "mean_states_per_eV_per_atom_in_ranges_from_the_fermi_level": {"−1.5 to 0 eV": 0.035, "−0.3 to 0 eV": 0.18, "0 to 0.3 eV": 0.18, "0 to 1.5 eV": 0.25}, "shares_at_the_fermi_level_percent": {"Ce 4f": 98, "F 2p": 2}, "states_at_the_fermi_level_per_eV_per_atom_of_its_element": {"Ce 5d": 0.001, "Ce 4f": 5.28, "F 2p": 0.015}}, "ground_state": {"method": "r²SCAN+U", "program": "dft", "energy_above_hull_meV_per_atom": 25, "magnetic_order": "ferromagnetic", "kind_of_order_is_decided_in_this_method": false}, "notes_on_the_results": {"notes": ["Within 1.5 eV of the Fermi level the density of states, per eV and atom and averaged over about 0.1 eV, is highest (1.02) at +1.30 eV. Unaveraged, it is under 0.002, as in a gap or a very light band, from about −3.23 to −0.03 eV.", "The remaining notes are on the crystal's structure and ground state.", "The magnetic order is undecided, since the lowest states are too close to rank with confidence.", "The electrons with a U may settle in several states, and this is the lowest that a search found in this cell.", "The crystal comes out as a metal with its U, which suits insulators: a U favours moments, and an order of charges or orbitals that would open a gap can be missed."]}, "run_times": {"this_property": ["r²SCAN+U single point with density of states (19 atoms, 150 k-points, 10×10×10 k-mesh for the density of states, spin-polarised): 4.7 min on 16 vCPUs (AMD EPYC)."]}}